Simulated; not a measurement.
{"subject": "Segregation of Nb to the coincidence interface of Mo(110) with β-Si3N4(0001)", "series": ["Guests at the coincidence interface of Mo(110) with β-Si3N4(0001), in which the guest changes", "Nb at the interfaces of Mo (bcc), in which the other material or the faces that meet changes"], "method": "Plane-wave PAW r²SCAN, at a cutoff of 510 eV, with no spin–orbit coupling, zero-point energy or entropy. The periodic cell has 202 sites and one guest for every 1.05 nm² of the interface, 7.7 Å from its images. Its size is fixed, and its second interface, whose atoms are held, is 13.0 Å away across the Mo. The learned potential PET-MAD proposed forms at the interface from 45 starts. r²SCAN relaxed 6 of those forms, mostly the likeliest to be lowest. The perfect crystal, in a cell of 128 sites, was searched likewise. The starts had the guest both on sites and in holes, and an atom that it replaces goes to the perfect crystal. A guest beside a vacancy wasn't tried, and a large one may lie lower there. Nor was it tried on the sites of the Si3N4 or inside that, where it may lie lower. Relaxations ran to 0.015 eV/Å, looser than the program's default, on 3 k-points with a Gaussian smearing of 0.25 eV. Each energy is a single point on 24 k-points, at a smearing of 0.15 eV, with a search for lower electronic states, extrapolated to no smearing. In those the program solves a few k-points and interpolates to the rest, which isn't its default, and the search's trials take a coarser mesh. The other cells' meshes are about as dense. The other methods are such single points on r²SCAN's lowest structures, scaled to their own volume of Mo: PBEsol (480 eV, lengths × 0.9932) and RPBE (480 eV, lengths × 1.008). Neighbours are an element's atoms up to 1.25 times as far as its nearest. A segregation energy is a form's energy less that of the guest's lowest form in the perfect crystal, so a negative one means that the interface binds it. Whether the guest would dissolve or precipitate isn't tested.", "known_errors": "In our tests on 6 cases at interfaces, twice the area moved the lowest segregation energy by 0.04 eV on average (8% of the mean size, and at most 0.11 eV), and the change in the work of separation by 0.07 eV on average (8% of the mean size, and at most 0.18 eV). Harder searches on other potentials found a form over 0.05 eV lower, in the bulk or at the interface, in none of 20 random cases, and on the faces in 4 of 20. None of those tests had a compound wire or SiO2. ", "lab_check": "Too few measurements could be compared to pass or fail our segregation energies at interfaces. Against the only one, a loosely measured enthalpy at Al's interface with Al₂O₃, r²SCAN bound the guest too weakly, by 57% of the measured size.", "clean_interface": {"method": "r²SCAN", "surface_cells_of_wire_and_partner": [15, 2], "angle_between_their_shortest_lattice_vectors_deg": 19.5, "wire_strain_percent": 0, "partner_principal_strains_percent": [3.6, 1.5], "wire_thickness_A": 13.0, "partner_thickness_A": 12.1, "wire_atoms_in_a_full_layer": 15, "wire_atoms_added_at_the_interface": 0, "wires_outer_layers": [{"atoms": 15, "spacing_from_the_partners_first_layer_A": 1.93}], "pairs_across_the_interface": {"Mo-N": {"shortest_A": 2.11, "within_2.7_A": {"pairs_per_nm2": 15.2, "mean_A": 2.3}}, "Mo-Si": {"shortest_A": 2.39, "within_3.18_A": {"pairs_per_nm2": 18.0, "mean_A": 2.68}}}, "work_of_separation_J_m2": 3.3, "parted_face": "The faces keep the interface's own arrangement or number of atoms, so they aren't both perfect.", "work_of_adhesion_against_a_perfect_face_J_m2": 3.16, "work_of_parting_one_layer_within_the_wire_J_m2": 5.85, "found_by": "learned potentials' searches over translations and the number of the wire's atoms, with the lowest forms relaxed in r²SCAN. The orientation and termination were chosen, and the interface was kept sharp."}, "in_the_perfect_crystal": [{"form": "in place of Mo", "r²SCAN": {"site_without_the_guest": {"neighbours": "14 Mo at a mean 2.91 Å", "Voronoi_volume_A3": 15.6}, "guest_to_neighbours_A": {"Mo": [2.75, 2.75, 2.75, 2.75, 2.75, 2.75, 2.75, 2.75, 3.16, 3.16, 3.16, 3.16, 3.16, 3.16]}, "guest_Voronoi_volume_A3": 15.9, "largest_move_of_the_host_A": 0.02, "guest_Bader_charge_e": 0.69, "guest_Hirshfeld_moment_muB": 0.0}, "PBEsol": {"guest_Hirshfeld_moment_muB": 0.0}, "RPBE": {"guest_Hirshfeld_moment_muB": 0.0}}], "at_the_interface": [{"form": "in place of Mo, 0.8 Å from the plane", "such_places_per_nm2": 0.95, "r²SCAN": {"site_without_the_guest": {"neighbours": "1 N at a mean 2.12 Å and 10 Mo at a mean 2.93 Å", "Voronoi_volume_A3": 15.9}, "guest_to_neighbours_A": {"N": [2.14], "Mo": [2.75, 2.78, 2.79, 2.81, 2.97, 2.98, 2.99, 3.18, 3.36, 3.38]}, "guest_Voronoi_volume_A3": 16.2, "largest_move_of_the_host_A": 0.08, "guest_Bader_charge_e": 1.04, "guest_Hirshfeld_moment_muB": 0.0, "segregation_energy_eV": -0.61}, "PBEsol": {"guest_Hirshfeld_moment_muB": 0.0}, "RPBE": {"guest_Hirshfeld_moment_muB": 0.0}}, {"form": "in place of Mo, 0.8 Å from the plane (the tightest site)", "such_places_per_nm2": 0.95, "r²SCAN": {"site_without_the_guest": {"neighbours": "2 N at a mean 2.15 Å, 2 Si at a mean 2.77 Å and 9 Mo at a mean 2.90 Å", "Voronoi_volume_A3": 13.9}, "guest_to_neighbours_A": {"N": [2.15, 2.16], "Si": [2.62, 2.9], "Mo": [2.71, 2.72, 2.8, 2.85, 2.87, 2.93, 2.95, 3.23, 3.27]}, "guest_Voronoi_volume_A3": 14.3, "largest_move_of_the_host_A": 0.05, "guest_Bader_charge_e": 1.22, "guest_Hirshfeld_moment_muB": 0.0, "segregation_energy_eV": -0.49}}, {"form": "in place of Mo, 0.9 Å from the plane (the roomiest site)", "such_places_per_nm2": 0.95, "r²SCAN": {"site_without_the_guest": {"neighbours": "9 Mo at a mean 2.86 Å, 1 N at a mean 2.64 Å and 4 Si at a mean 3.57 Å", "Voronoi_volume_A3": 16.9}, "guest_to_neighbours_A": {"N": [2.47], "Mo": [2.68, 2.72, 2.8, 2.8, 2.85, 2.92, 3.14, 3.23, 3.28, 3.34], "Si": [3.04, 3.52, 3.58, 3.68]}, "guest_Voronoi_volume_A3": 17.3, "largest_move_of_the_host_A": 0.07, "guest_Bader_charge_e": 0.86, "guest_Hirshfeld_moment_muB": 0.0, "segregation_energy_eV": -0.46}}, {"form": "in place of Mo, 0.9 Å from the plane", "such_places_per_nm2": 0.95, "r²SCAN": {"site_without_the_guest": {"neighbours": "1 N at a mean 2.11 Å, 10 Mo at a mean 2.92 Å and 3 Si at a mean 3.18 Å", "Voronoi_volume_A3": 16.0}, "guest_to_neighbours_A": {"N": [2.09], "Mo": [2.73, 2.76, 2.79, 2.8, 2.82, 2.9, 3.13, 3.2, 3.25, 3.26], "Si": [2.8, 3.29, 3.39]}, "guest_Voronoi_volume_A3": 16.5, "largest_move_of_the_host_A": 0.06, "guest_Bader_charge_e": 1.01, "guest_Hirshfeld_moment_muB": 0.0, "segregation_energy_eV": -0.38}}, {"form": "in place of Mo, 0.9 Å from the plane", "such_places_per_nm2": 0.95, "r²SCAN": {"site_without_the_guest": {"neighbours": "1 N at a mean 2.41 Å, 10 Mo at a mean 2.90 Å and 1 Si at a mean 2.70 Å", "Voronoi_volume_A3": 15.9}, "guest_to_neighbours_A": {"N": [2.37], "Mo": [2.73, 2.75, 2.8, 2.8, 2.82, 2.85, 3.11, 3.13, 3.15, 3.24], "Si": [2.74, 3.36]}, "guest_Voronoi_volume_A3": 16.3, "largest_move_of_the_host_A": 0.07, "guest_Bader_charge_e": 0.89, "guest_Hirshfeld_moment_muB": 0.0, "segregation_energy_eV": -0.26}}, {"form": "in place of Mo, 0.9 Å from the plane", "such_places_per_nm2": 0.95, "r²SCAN": {"site_without_the_guest": {"neighbours": "1 N at a mean 2.32 Å, 9 Mo at a mean 2.86 Å and 2 Si at a mean 3.04 Å", "Voronoi_volume_A3": 15.6}, "guest_to_neighbours_A": {"N": [2.29], "Mo": [2.67, 2.73, 2.74, 2.79, 2.79, 2.9, 3.09, 3.2, 3.24], "Si": [2.83, 3.27]}, "guest_Voronoi_volume_A3": 16.1, "largest_move_of_the_host_A": 0.13, "guest_Bader_charge_e": 0.84, "guest_Hirshfeld_moment_muB": 0.0, "segregation_energy_eV": -0.23}}], "lowest_form": {"segregation_energy_eV": {"r²SCAN": -0.61, "PBEsol": -0.58, "RPBE": -0.52}, "agreement": "The methods agree on the sign. In r²SCAN, PBEsol and RPBE the interface binds the guest. They span 0.09 eV, or 15% of the largest."}, "cohesion": {"method": "The cell is parted between its two materials by 13 Å of vacuum, with a dipole correction, and relaxed. The change in the work of separation is the guest's energy on the faces less that in its lowest form at the interface (Rice and Wang's measure), so a positive one strengthens it and a negative one embrittles it. This is ideal brittle parting, with no plasticity, and it matters only as far as the guest gathers there. r²SCAN relaxed 4 of the potential's forms on the faces. The two materials stay joined at the cell's second interface.", "lab_check": "This sort missed its lab check, of the sign of a guest's effect on adhesion. With the guest in the lowest form that counted on either face, r²SCAN (in some cases r²SCAN+rVV10) had the right sign in 12 of 13 cases where it lowers a measured adhesion, and in 6 of 11 where it raises one (3 of 11 before we found values on oxides' faces unsound, and stopped counting them). With the guest kept on the wire's face those were 9 of 13 and 9 of 11. Most of the measurements are loose, and a bare face can be far more reactive than a real one.", "doubts": ["Some of these results are doubtful; see the notes after them."], "with_the_guest_on_the_face_of_the_wire": {"form": "in place of Mo, in the outermost plane of the face of Mo", "r²SCAN": {"site_without_the_guest": {"neighbours": "10 Mo at a mean 2.87 Å"}, "guest_to_neighbours_A": {"Mo": [2.76, 2.76, 2.76, 2.76, 2.77, 2.77, 3.16, 3.16, 3.16, 3.16]}, "largest_move_of_the_host_A": 0.04, "guest_Bader_charge_e": 0.52, "guest_Hirshfeld_moment_muB": 0.0, "change_in_work_function_eV": -0.01, "segregation_energy_eV": -0.19}, "PBEsol": {"guest_Hirshfeld_moment_muB": 0.0}, "RPBE": {"guest_Hirshfeld_moment_muB": 0.0}, "change_in_work_of_separation_eV_per_guest": {"r²SCAN": 0.42, "PBEsol": 0.4, "RPBE": 0.39}}, "with_the_guest_on_the_face_of_the_other_material": {"form": "added, in the outermost plane of the face of Si3N4", "r²SCAN": {"guest_to_neighbours_A": {"N": [2.06, 2.11, 2.31], "Si": [2.49, 2.87]}, "largest_move_of_the_host_A": 0.58, "guest_Bader_charge_e": 1.51, "guest_Hirshfeld_moment_muB": 1.62, "change_in_work_function_eV": -0.6}, "PBEsol": {"guest_Hirshfeld_moment_muB": 1.61}, "RPBE": {"guest_Hirshfeld_moment_muB": 1.6}}, "notes_on_the_results": {"doubts": ["So its faces are metastable, and the value of a guest that disturbs them is unsure by up to about 0.9 eV.", "The bare Si3N4 is rough and soft. "]}}, "structure": {"about": "The lowest form at the interface, relaxed in r²SCAN, in Å, from the guest outwards. The interface is normal to z.", "cell": [[0.0, 7.718, 0.0], [-13.643, 0.0, 0.0], [-1.589, -1.195, 25.086]], "atoms": "Nb 0.00 0.00 0.00; N 1.53 0.83 1.25; Mo -2.73 0.03 -0.32; Mo -0.95 2.55 -0.57; Mo 0.96 -2.60 -0.27; Mo 2.78 -0.04 -0.39; N -0.74 0.15 2.71; N -0.81 -2.39 1.54; Mo 1.74 2.40 -0.21; Mo -0.90 -1.35 -2.49; Mo 0.93 1.22 -2.57; Si 1.03 0.40 2.89; Mo -1.88 -2.55 -0.29; Si 2.48 -1.49 1.53; Mo 1.81 -1.32 -2.51; Mo -1.79 1.17 -2.61; Si -1.41 -1.49 2.91; N -2.97 1.46 1.51; N 1.81 -1.15 3.07; Si -1.87 1.54 2.88; Si -0.27 3.64 1.55; N -0.79 2.91 3.03; N 1.47 3.76 1.43; Mo -3.60 2.54 -0.45; N -3.17 -1.32 3.04; Mo 0.03 3.82 -2.54; Mo 3.63 1.29 -2.57; Mo -3.62 -1.36 -2.60; Si -4.18 -1.26 1.63; Mo 3.88 -2.62 -0.43; N 1.51 1.22 4.36; Mo 0.04 -0.04 -4.79; N 3.81 -2.59 1.86; Si 3.17 3.47 1.66; N -0.93 -2.30 4.39; Mo 4.57 2.49 -0.35; Si -4.71 1.72 1.64; Mo -4.51 -2.75 -0.39; Mo 2.74 3.83 -2.54; Mo -4.52 1.25 -2.63; Mo -2.72 3.82 -2.64; Mo -5.38 -0.02 -0.53; Si 2.29 -2.10 4.45; N -2.79 1.55 4.40; Mo 4.58 -1.34 -2.61; N 3.70 2.59 3.05; Mo 5.45 -0.01 -0.47; Mo -2.69 -0.05 -4.79; Mo -0.87 2.53 -4.81; Mo 0.94 -2.61 -4.78; Mo 2.75 -0.05 -4.80; N -5.35 0.08 1.72; Mo 1.84 2.53 -4.79; Si 2.61 2.59 4.40; Mo -1.77 -2.61 -4.79; N -0.73 0.15 5.79; Si -0.21 -3.91 4.41; Si 1.03 0.34 5.82; N 1.56 -3.71 4.35; N -5.30 -2.61 1.59; Si -1.45 -1.47 5.84; Si -4.20 -1.30 4.47; N 5.91 1.54 1.41; N 1.79 -1.25 5.89; Si -1.78 1.57 5.83; Si 5.03 -2.38 3.08; N 4.05 -2.30 4.51; N -5.09 2.60 3.08; Mo -3.60 2.53 -4.82; Mo 3.66 -2.63 -4.79; Si 5.43 2.35 2.92; Si -4.55 1.73 4.47; N -0.72 2.98 5.86; Si 6.57 -0.17 1.64; N 6.02 -0.93 3.09; N -3.21 -1.31 5.90; Mo -6.38 2.46 -0.35; N -5.26 0.12 4.46; Mo 6.48 -2.55 -0.36; Mo -6.35 -1.36 -2.60; Mo 6.38 1.25 -2.62; Mo 4.56 2.53 -4.81; Mo -4.53 -2.62 -4.82; Mo -5.43 3.80 -2.61; Mo 5.50 3.79 -2.56; Mo 0.94 1.24 -7.03; Mo -0.88 -1.34 -7.02; Mo -5.43 -0.05 -4.83; Mo 5.47 -0.05 -4.82; N 3.60 2.54 5.85; Mo -1.78 1.25 -7.05; Si -5.78 -3.52 2.96; Mo 1.85 -1.33 -7.03; N -5.28 -2.69 4.44; N 5.89 1.53 4.40; N 1.55 1.16 7.27; N -0.96 -2.32 7.28; N 6.11 -3.74 2.91; N -2.76 1.59 7.29; Si 2.27 -2.11 7.34; Mo 0.05 3.82 -7.02; Mo -3.61 -1.34 -7.02; Mo 3.66 1.24 -7.05; Si 5.05 -2.29 5.93; Si 2.61 2.58 7.29; N -5.03 2.60 5.91; Si 5.37 2.40 5.83; Si -0.20 -3.91 7.31; Si -7.02 -0.07 4.49; N 1.56 -3.72 7.30; Mo -6.34 2.52 -4.83; Mo 6.38 -2.63 -4.82; Mo -2.69 3.80 -7.03; Mo 2.76 3.83 -7.03; Mo -4.53 1.23 -7.05; Mo 4.57 -1.34 -7.05; N 6.11 -0.88 5.93; Si -4.20 -1.27 7.36; N 4.04 -2.24 7.35; N -0.73 0.13 8.74; Si 1.03 0.32 8.71; Si -4.53 1.76 7.35; Si -5.79 -3.53 5.88; Si -1.45 -1.48 8.73; Si -1.78 1.56 8.72; N -5.25 0.15 7.38; N 1.76 -1.28 8.80; N 6.09 -3.71 5.86; Mo 0.02 -0.04 -9.26; N -0.69 2.94 8.75; N -5.26 -2.68 7.32; N -3.20 -1.28 8.79; N 5.87 1.57 7.28; Mo -6.35 -1.34 -7.04; Mo 6.39 1.23 -7.04; Mo -2.67 0.02 -9.22; Mo -0.88 2.57 -9.26; Mo 0.94 -2.58 -9.26; Mo 2.75 -0.05 -9.27; Mo -5.43 3.79 -7.05; Mo 5.47 3.79 -7.05; Mo -1.77 -2.62 -9.21; N 3.61 2.58 8.71; Mo 1.85 2.57 -9.28; Si -7.01 -0.02 7.36; Mo -3.58 2.53 -9.34; N 1.61 1.16 10.13; Mo 3.66 -2.62 -9.33; Si 5.05 -2.24 8.77; N -0.93 -2.39 10.13; N -5.03 2.61 8.79; Si 5.37 2.45 8.69; Mo -4.48 -2.67 -9.19; Mo 4.57 2.52 -9.24; N -2.81 1.59 10.15; Mo -5.42 -0.04 -9.25; Si 2.25 -2.12 10.29; N 6.12 -0.83 8.81; Mo 5.49 -0.08 -9.29; Si 2.64 2.59 10.18; Si -0.18 -3.97 10.24; N 1.57 -3.74 10.28; Si -5.77 -3.50 8.77; N 4.01 -2.18 10.18; Si -4.16 -1.25 10.29; N 6.09 -3.66 8.78; Si -4.57 1.78 10.28; Mo 0.88 1.30 -11.34; N -0.68 0.09 11.49; Mo -0.92 -1.26 -11.45; Mo 6.39 -2.68 -9.26; Si 1.05 0.38 11.57; N -5.25 0.15 10.39; N -5.22 -2.62 10.16; Mo 1.86 -1.23 -11.53; Si -1.34 -1.54 11.57; Mo -1.85 1.22 -11.56; Si -1.79 1.47 11.56; N 5.95 1.63 10.10; Mo -3.60 -1.33 -11.20; N -0.62 2.79 11.64; N 1.72 -1.35 11.80; Mo 3.74 1.19 -11.40; Mo 7.31 2.48 -9.36; N -3.07 -1.25 11.68; Mo 0.03 4.03 -11.47; N 3.72 2.65 11.49; Si -7.02 0.04 10.25; Mo 2.68 3.78 -11.55; Mo -2.60 3.78 -11.57; Mo 4.58 -1.26 -11.52; Mo -4.59 1.01 -11.64; Si 4.98 -2.10 11.60; Si 5.42 2.50 11.49; N -5.17 2.67 11.64; N 5.98 -0.66 11.70; Mo 5.34 3.70 -11.54; Mo 6.43 1.25 -11.52; Mo -5.31 3.82 -11.54; Si -5.71 -3.38 11.65; Mo 7.25 -1.54 -11.27; N -7.50 -3.56 11.66"}, "run_times": ["relaxations with the learned potential PET-MAD, which propose the guest's sites, 3 runs (128 to 202 atoms): 198 to 489 s each on 16 vCPUs (AMD EPYC).", "r²SCAN relaxation, 12 runs (128 to 202 atoms): 151 to 882 s each on 8 vCPUs (AMD EPYC, Intel Xeon).", "r²SCAN single point, with a search for lower electronic states, in the DFT code, 9 runs (128 to 202 atoms): 35 to 68 s each on one H200.", "r²SCAN single point, with a search for lower electronic states, in the DFT code (128 atoms): 587 s on 16 vCPUs (AMD EPYC).", "PBEsol stresses of the perfect crystal, for its lattice, in the DFT code (1 atoms): 5 s on 16 vCPUs (AMD EPYC).", "PBEsol single point, with a search for lower electronic states, in the DFT code, 3 runs (128 to 202 atoms): 29 to 40 s each on one H200.", "PBEsol single point, with a search for lower electronic states, in the DFT code (128 atoms): 269 s on 16 vCPUs (AMD EPYC).", "RPBE stresses of the perfect crystal, for its lattice, in the DFT code (1 atoms): 4 s on 16 vCPUs (AMD EPYC).", "RPBE single point, with a search for lower electronic states, in the DFT code, 5 runs (128 to 202 atoms): 20 to 42 s each on one H200.", "RPBE single point, with a search for lower electronic states, in the DFT code (128 atoms): 164 s on 16 vCPUs (AMD EPYC).", "r²SCAN single point, with a search for lower electronic states, in the DFT code, 3 runs (202 to 203 atoms): 48 to 118 s each on one H100.", "PBEsol single point, with a search for lower electronic states, in the DFT code, 3 runs (202 to 203 atoms): 24 to 65 s each on one H100.", "r²SCAN relaxation, 4 runs (202 to 203 atoms): 18 to 27 s each on one H200.", "r²SCAN relaxation (202 atoms): 592 s on 16 vCPUs (AMD EPYC).", "r²SCAN relaxation, 3 runs (202 to 203 atoms): 23 to 67 s each on one H100.", "RPBE single point, with a search for lower electronic states, in the DFT code (203 atoms): 50 s on one H100."]}